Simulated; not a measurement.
{"material": "amorphous Zr₅₁Si₂₉N₂₀", "nominal_atomic_percent": {"N": 20.0, "Si": 29.0, "Zr": 51.0}, "how_its_cells_were_made": "The learned potential PET-MAD-S 1.6 cooled 6 melts of about 100 atoms (starting temperature 3200 to 3800 K) at 70 to 83 K/ps, with its pressure corrected to DFT's, to 45% of their starting temperature, and then to 300 K in a few ps. VASP, in r²SCAN at one k-point, without spin, then relaxed each glass's atoms and volume at 0 K. Springs keep nitrogen atoms from pairing while a cell is hot, so a real melt might lose that nitrogen as gas. So fast a quench leaves more disorder than a real glass has, and the composition may really crystallise or unmix. A quench can leave far fewer Si–N bonds than a sputtered film has.", "cell": "Number 4 of 6. One cell's values scatter about the glass's.", "atoms_in_the_cell": {"N": 20, "Si": 29, "Zr": 51}, "structure": {"method": "A learned potential's quench, relaxed in r²SCAN by VASP.", "cubic_cell_side_angstrom": 11.933, "positions_angstrom": {"N": [[5.57, 2.85, 1.04], [5.33, 10.74, 5.84], [8.54, 2.06, 1.29], [11.03, 5.07, 9.36], [0.61, 7.49, 8.43], [4.94, 7.45, 8.37], [8.96, 2.96, 9.4], [9.14, 7.89, 1.82], [10.84, 9.32, 9.87], [4.15, 8.38, 5.88], [11.18, 7.11, 11.62], [2.57, 2.57, 2.27], [1.63, 8.57, 2.71], [1.51, 8.82, 5.79], [11.18, 7.69, 4.18], [4.68, 0.55, 2.05], [11.11, 9.79, 2.08], [8.71, 4.87, 2.84], [2.26, 0.14, 0.56], [2.87, 9.3, 11.71]], "Si": [[5.16, 0.91, 10.23], [5.95, 10.48, 10.62], [2.69, 5.5, 6.51], [11.88, 4.78, 6.19], [9.27, 8.4, 6.89], [4.72, 6.07, 2.81], [3.08, 1.27, 5.38], [0.24, 2.09, 10.44], [5.48, 3.04, 8.96], [6.58, 1.86, 5.29], [11.69, 0.89, 3.56], [1.5, 3.07, 6.9], [7.95, 7.47, 10.57], [3.03, 9.74, 3.11], [9.91, 3.38, 5.77], [5.47, 7.97, 1.47], [9.92, 0.15, 7.64], [11.8, 4.71, 2.16], [7.71, 7.43, 5.37], [6.66, 6.27, 0.2], [2.2, 3.7, 11.05], [2.67, 6.09, 10.96], [10.37, 10.42, 6.02], [2.03, 11.26, 8.09], [6.93, 11.71, 8.8], [3.42, 4.86, 4.37], [6.67, 4.66, 7.42], [7.69, 11.0, 3.06], [8.81, 11.44, 11.31]], "Zr": [[4.43, 10.5, 1.05], [7.84, 2.19, 7.7], [10.85, 3.17, 8.42], [7.59, 4.23, 4.81], [2.74, 2.06, 9.09], [5.25, 9.49, 7.68], [1.15, 10.34, 1.09], [2.47, 4.65, 1.73], [3.0, 11.02, 10.5], [2.61, 7.48, 4.47], [4.31, 5.47, 8.7], [0.34, 9.88, 4.08], [7.51, 10.74, 6.3], [4.67, 2.8, 3.08], [10.34, 5.72, 4.16], [10.32, 9.13, 0.06], [9.98, 11.73, 1.74], [2.69, 8.02, 7.62], [11.51, 11.35, 9.84], [9.43, 6.06, 0.76], [11.77, 7.57, 2.02], [0.45, 0.58, 6.24], [4.48, 3.32, 6.35], [3.69, 1.73, 0.44], [11.83, 5.0, 11.37], [11.81, 7.68, 6.33], [7.82, 4.62, 9.96], [8.7, 9.82, 9.24], [7.16, 7.21, 8.08], [7.43, 6.71, 2.87], [9.54, 2.16, 11.29], [2.46, 0.4, 2.97], [0.67, 1.97, 1.12], [4.87, 7.96, 10.6], [9.89, 2.9, 2.75], [5.36, 11.91, 4.0], [1.11, 5.43, 8.66], [1.04, 8.33, 10.53], [1.23, 3.18, 4.18], [6.72, 0.88, 0.97], [5.2, 6.48, 5.86], [7.54, 9.33, 0.81], [4.87, 4.34, 11.51], [7.36, 3.89, 1.37], [5.53, 8.97, 4.22], [10.45, 7.13, 9.41], [9.13, 0.76, 4.84], [2.93, 7.67, 1.21], [4.82, 0.52, 7.37], [9.4, 8.97, 3.67], [3.07, 10.4, 5.67]]}}, "density": {"method": "The volume that VASP's r²SCAN gave after the learned potential's quench.", "known_error": "Against 31 measured amorphous metals it was 3% high on average, and its root-mean-square error in a change was 9%.", "g_per_cm3": 5.62}, "resistivity": {"method": "Calculated by the Kubo–Greenwood formula, in r²SCAN without spin, by our plane-wave PAW DFT code, at 500 eV on a shifted 3×3×3 mesh. The formula's delta function is broadened to a half-width of 0.1 eV at 1/e of its height. The conductivity is averaged over the axes. The structure is VASP's relaxed one, with no thermal motion, so the temperature enters only by the Fermi function. Spin–orbit coupling, localisation beyond the cell, and a real sample's impurities, voids and surfaces are left out.", "known_error": "It narrowly missed our bar on 93 measured amorphous metals with under 40% of Mn, Fe and Co. It was about 10% low on average, and the root-mean-square error of the logarithm was 26% (32% among films), against 53% for one constant. By a split made afterwards, the 71 that are based on transition metals give 21% against 28%, with 83% of clearly different pairs in the right order, where our bar is 85%. All ten that measure over 300 µΩ cm came out at 0.4 to 0.7 of that. Only one of the 93 held nitrogen, and none was a boride or phosphide of an early transition metal.", "at_300_k_microohm_cm": 253.0, "at_other_broadenings_microohm_cm": {"0.05 eV": 289.0, "0.2 eV": 242.0, "0.4 eV": 238.0}, "notes_on_the_results": {"cautions": ["The ten checked alloys that were calculated at over 200 µΩ cm came out at 0.5 to 1.4 of their measured values, and mostly too low."]}}, "density_of_states": {"method": "Our sums over the same levels, in r²SCAN without spin, by our plane-wave PAW DFT code, each broadened by exp(−x²/s²) with s = 0.15 eV, and counting both spins.", "known_error": "It wasn't checked against measurements. A measured Sommerfeld coefficient is larger than the bare one, by the electrons' coupling to vibrations and spins.", "at_the_fermi_level_per_ev_and_atom": 0.43}, "run_times": ["r²SCAN ground state and Kubo–Greenwood sums in our DFT code (100 atoms): 160 s on 16 vCPUs (AMD EPYC)."]}